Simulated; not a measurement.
{"formula": "CuS", "space_group": "P6_3/mmc", "property": "a first look at the phonon spectrum and its stability", "method": {"name": "harmonic phonons in a learned potential, starting from the crystal as relaxed in r²SCAN", "program": "the learned potential PET-OMat", "settings": {"potential": "PET-OMat"}, "run_in": "PET-OMat", "by_quantity": ["highest phonon at Γ without LO–TO splitting: PET-OMat, harmonic, on a structure that the potential relaxed and DFT didn't"], "in_general": "The potential, and not DFT, relaxes the crystal. Force constants come from moving each atom in a supercell. A potential has no electric fields or spins, so the LO–TO splitting is missing. In PET-MAD, 14 of 217 non-magnetic crystals known at room temperature have imaginary modes, and nine in ten of the stable ones' entropies lie within 8% of measured ones (CRC Handbook; Robie and Hemingway, 1995). The potential gives the forces, and no DFT is run. Our own scripts relax the crystal, and find the force constants and frequencies at the calculated wavevectors. phonopy interpolates, and the scripts sum over its modes."}, "notes": ["Dispersion: every mode's frequency in cm⁻¹ along three lines from Γ, in the reciprocal axes of the conventional cell, up to the wave that doubles the primitive cell. A point with * is interpolated. On a superlattice under 10 Å across, a low mode with * can be off by half or more, as one was in HfVGe."], "caution": "Some of these results are doubtful; see the notes after them.", "values": {"has_no_imaginary_phonon_by_a_learned_potential": false, "lowest_optical_phonon_at_Γ_(negative_if_imaginary)_by_a_learned_potential_in_cm⁻¹": -35, "highest_phonon_at_Γ_without_the_LO_shift_by_a_learned_potential_in_cm⁻¹": 428, "lowest_phonon_among_the_waves_that_double_the_cell_(negative_if_imaginary)_by_a_learned_potential_in_cm⁻¹": -34, "most_imaginary_phonon_(negative_or_0_if_there_is_none)_by_a_learned_potential_in_cm⁻¹": -35, "top_of_the_phonon_spectrum_by_a_learned_potential_in_cm⁻¹": 428, "mean_phonon_frequency_by_a_learned_potential_in_cm⁻¹": null, "ratio_of_the_lowest_phonon_gap's_upper_edge_to_its_lower_(1_if_there_is_no_gap)_by_a_learned_potential": null, "zero-point_energy_by_a_learned_potential_in_meV_per_atom": null, "vibrational_entropy_at_298_K_by_a_learned_potential_in_J/(K·mol_of_atoms)": null, "harmonic_heat_capacity_at_298_K_by_a_learned_potential_in_J/(K·mol_of_atoms)": null}, "structure": {"cell": {"a": 3.771, "c": 16.34}, "sites": [["Cu", "2c", "1/3", "2/3", 0.25], ["Cu", "4f", "1/3", "2/3", 0.6071], ["S", "2d", "1/3", "2/3", 0.75], ["S", "4e", 0, 0, 0.0643]], "relaxed_in": "r²SCAN", "starting_structure": "a measured one from the Crystallography Open Database"}, "notes_on_the_results": {"notes": ["Harmonic phonons in the learned potential PET-OMat, which learned PBE, from moving each atom in a supercell at least 7 Å across. The potential itself relaxed the crystal, to 17.11 Å³ per atom, and every value here is for that structure, which DFT didn't relax.", "Stability: there are imaginary modes at 2 of the 4 wavevectors that were calculated. The lowest mode is 35i cm⁻¹ at Γ. It has 68% of its kinetic energy on Cu and 32% on S, and moves the atoms mostly perpendicular to c. So in this potential the crystal would distort at 0 K. A potential can invent such a mode, and only DFT can settle it.", "At Γ the optical modes are at 35i (×2), 33i (×2), 13i, 13i, 16 (×2), 61 (×2), 62 (×2), 100, 110, 142, 189, 202, 224 (×2), 224 (×2), 252 (×2), 252 (×2), 256, 266, 341 (×2), 341 (×2), 428 and 428 cm⁻¹. No mode elsewhere is higher.", "On the zone's boundary, where a wave doubles the cell, the lowest mode at each point is 34i cm⁻¹ at A, 38 cm⁻¹ at M and 39 cm⁻¹ at L.", "The following don't count as values, since they need every mode to be real. With every imaginary mode, which is 1.0% of all, taken as a real one of the same size, the sums over the zone give a mean frequency of 190 cm⁻¹, a zero-point energy of 35.4 meV per atom, and at 298 K an entropy of 34.8 and a heat capacity of 22.8 J/(K·mol of atoms). The lowest gap in the spectrum runs from 208 to 224 cm⁻¹.", "Along (ζ, 0, 0), ζ = 0: 35i (×2), 33i (×2), 13i, 13i, 0 (×3), 16 (×2), 61 (×2), 62 (×2), 100, 110, 142, 189, 202, 224 (×2), 224 (×2), 252 (×2), 252 (×2), 256, 266, 341 (×4), 428, 428; ζ = 1/4*: 19, 21, 25, 27, 43, 46, 49, 71, 71, 80, 87, 95, 104, 111, 120, 135, 140, 143, 188, 196, 233, 234, 247, 249, 253, 257, 261, 262, 284, 285, 345, 345, 354 (×2), 423, 423; ζ = 1/2: 38, 40, 42 (×2), 63, 65, 71, 77, 77, 91, 95, 102, 126, 128, 132, 136, 190, 193, 203, 203, 244, 244, 248, 248, 271 (×2), 277, 277, 316, 318, 345, 346, 367, 367, 418, 419.", "Along (ζ, ζ, 0), ζ = 0: as above; ζ = 1/3*: 41 (×2), 81 (×2), 84, 90, 92, 93 (×2), 95, 100 (×2), 128, 129, 131 (×2), 190, 191, 208 (×2), 246 (×2), 263 (×2), 263 (×2), 300 (×4), 332 (×2), 378, 379, 416, 419; ζ = 1/2: 38, 40, 42 (×2), 63, 65, 71, 77, 77, 91, 95, 102, 126, 128, 132, 136, 190, 193, 203, 203, 244, 244, 248, 248, 271 (×2), 277, 277, 316, 318, 345, 346, 367, 367, 418, 419.", "Along (0, 0, ζ), ζ = 0: as above; ζ = 1/4*: 34i (×2), 33i (×2), 13i, 13i, 5 (×2), 14 (×2), 31, 61 (×2), 62 (×2), 84, 121, 140, 191, 200, 224 (×2), 224 (×2), 252 (×2), 252 (×2), 257, 265, 341 (×4), 428, 428; ζ = 1/2: 34i (×4), 13i (×2), 10 (×4), 59 (×2), 62 (×4), 132 (×2), 195 (×2), 224 (×4), 252 (×4), 261 (×2), 341 (×4), 428 (×2)."], "on_the_method": {"caveats": ["Stability: there are imaginary modes at 2 of the 4 wavevectors that were calculated.", "The following don't count as values, since they need every mode to be real. With every imaginary mode, which is 1.0% of all, taken as a real one of the same size, the sums over the zone give a mean frequency of 190 cm⁻¹, a zero-point energy of 35.4 meV per atom, and at 298 K an entropy of 34.8 and a heat capacity of 22.8 J/(K·mol of atoms)."]}}, "run_times": {"this_calculation": ["The learned potential PET-OMat, relaxation, and finite-displacement phonons in a supercell (96 atoms, 72 displacements): 22 s on 4 vCPUs (Intel Xeon).", "phonopy, phonon spectrum and thermal properties from given force constants (12 atoms): 2 s on 4 vCPUs (AMD EPYC).", "phonopy, phonon dispersion from given force constants (12 atoms): 1 s on 4 vCPUs (AMD EPYC).", "Together these used 1.7 vCPU-minutes."]}}